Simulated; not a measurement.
{"formula": "Zn4Mn5Te3O18", "space_group": "C2/c", "property": "band gap", "method": {"name": "HSE06, without phonons or spin–orbit coupling, but for the values that name the coupling", "program": "dft", "known_error": "In our tests on eight chalcogenides of divalent manganese, HSE06 missed the measured gap by 0.3 eV on average, and was about 1 eV too narrow in the one oxide."}, "notes": ["That is with the moments along c, and is only an estimate, since a magnet's band edges may be other states in the two methods.", "Coordinates of k are in the reciprocal axes of the conventional cell.", "The remaining notes are on the crystal's structure and ground state.", "r²SCAN+U can choose the wrong magnetic order, or give one to a crystal that really has none."], "values": {"band_gap_eV": 1.95, "gap_type": "direct", "valence_top_at": "Γ", "conduction_bottom_at": "Γ", "least_direct_gap_eV": 1.95, "band_gap_with_spin_orbit_eV": 1.95, "sizes_of_the_largest_moments_within_atomic_spheres_μB": {"Mn": 4.12}}, "structure": {"cell": {"a": 15.109, "b": 8.926, "c": 10.547, "beta": 92.43}, "sites": [["Zn", "8f", 0.0271, 0.3513, 0.054], ["Zn", "8f", 0.2037, 0.1445, 0.9257], ["Mn", "4e", 0, 0.8006, 0.25], ["Mn", "8f", 0.1408, 0.1365, 0.253], ["Mn", "8f", 0.1592, 0.2738, 0.5562], ["Te", "4a", 0, 0, 0], ["Te", "8f", 0.1634, 0.4981, 0.3052], ["O", "8f", 0.0715, 0.0294, 0.6519], ["O", "8f", 0.0755, 0.1629, 0.9444], ["O", "8f", 0.0668, 0.159, 0.4242], ["O", "8f", 0.0792, 0.4898, 0.4403], ["O", "8f", 0.1019, 0.3479, 0.2052], ["O", "8f", 0.1016, 0.3455, 0.7172], ["O", "8f", 0.2247, 0.3371, 0.3902], ["O", "8f", 0.2402, 0.3548, 0.8968], ["O", "8f", 0.2517, 0.4869, 0.6745]], "relaxed_in": "r²SCAN+U (U = 1.7 eV on Mn)", "starting_structure": "a calculated one from the Materials Project"}, "ground_state": {"method": "r²SCAN+U", "program": "dft", "energy_above_hull_meV_per_atom": 24, "band_gap_eV": 1.02, "band_gap_with_spin_orbit_eV": 1.02, "magnetic_order": "antiferromagnetic"}, "notes_on_the_results": {"notes": ["The valence bands are as high at the zone-boundary point k = (1, 0, −0.5), to within 0.01 eV.", "Spin–orbit coupling doesn't change the gap in r²SCAN+U on this structure, and so is taken not to change HSE06's."]}, "run_times": {"this_property": ["HSE06 single point with band energies (60 atoms, 9 k-points, bands at 5 k-points, spin-polarised): 1.9 min on 32 vCPUs (Intel Xeon)."]}}